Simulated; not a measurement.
{"formula": "SrYNi10", "space_group": "Pmmm", "property": "magnetic ground state among collinear orders", "method": {"name": "r²SCAN", "program": "dft", "known_error": "On metals of V to Ni other than oxides and halides in our tests, it told rightly whether a magnet has a net moment or is an antiferromagnet in 82 of 96, made strong magnets' net moments 14% too large on average, and gave moments to 13 of 22 that have no magnetic order. Its competing phases and elements may have used any of our builds. Put on one zero, their energies agreed within 0.13 meV per atom in nine of ten, but about one magnetic run in fifty ended in another state."}, "notes": ["The moments are spins alone, and a site's is that within a sphere whose radius is about 0.4 of its atom's shortest bond.", "A label such as Ni1 counts that element's sites, in the structure's order.", "Moments that are too large can reverse the polarisation's sign, as they do in iron.", "In our tests r²SCAN made most magnetic metals' net moments too large, a few by over half. A weak moment can be several times too large, and even a large one may not be real."], "caution": "Some of these results are doubtful; see the notes after them.", "values": {"magnetic_order": "ferromagnetic", "kind_of_order_is_decided_in_this_method": true, "net_moment_μB_per_formula_unit": 4.38, "magnetisation_T": 0.31, "site_moments_μB": {"Sr": -0.04, "Y": -0.08, "Ni1": 0.54, "Ni2": 0.58, "Ni3": 0.47, "Ni4": 0.5, "Ni5": 0.56}, "spin_polarisation_at_fermi_level_percent": -62, "list_of_orders": [{"order": "parallel spins", "energy_meV_per_magnetic_atom": 0}, {"order": "spins opposed in all of the Ni1–Ni1 pairs at 3.90 Å and none of the Ni1–Ni2 pairs at 4.93 Å (0.5 μB on only 3/5 of the Ni)", "energy_meV_per_magnetic_atom": 31}, {"order": "spins opposed in none of the Ni1–Ni1 pairs at 3.90 Å and all of the Ni1–Ni2 pairs at 4.93 Å (0.2 μB on only 1/5 of the Ni)", "energy_meV_per_magnetic_atom": 37}]}, "structure": {"cell": {"a": 3.903, "b": 4.928, "c": 8.542}, "sites": [["Sr", "1a", 0, 0, 0], ["Y", "1g", 0, 0.5, 0.5], ["Ni", "1d", 0.5, 0, 0.5], ["Ni", "1f", 0.5, 0.5, 0], ["Ni", "2q", 0, 0, 0.3396], ["Ni", "2r", 0, 0.5, 0.1744], ["Ni", "4v", 0.5, 0.255, 0.258]], "relaxed_in": "r²SCAN", "starting_structure": "a calculated one, made by putting other elements into a structure from the Materials Project or the Crystallography Open Database and relaxing it with the learned potential PET-OMat"}, "ground_state": {"method": "r²SCAN", "program": "dft", "energy_above_hull_meV_per_atom": 21}, "notes_on_the_results": {"notes": ["By their coarse meshes of k-points, the list's energies can be several meV off.", "The polarisation is averaged over about 0.1 eV, and is negative since it favours the minority spin.", "This is the lowest state found from 34 collinear starts. The list's distances and energies, per Ni, are from rougher runs with fewer k-points, on the structure relaxed from parallel spins. With the two compared states relaxed and with the full k-points, the best other state lies 31 meV per Ni higher. The list leaves out the state without moments, which lies at +37."]}}